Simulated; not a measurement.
{"formula": "RbScS2", "space_group": "R-3m", "property": "Seebeck coefficient against doping and temperature", "of": {"carriers": "holes"}, "method": {"name": "Boltzmann equation at a constant relaxation time, on HSE06's bands with spin–orbit coupling, as our own script fitted them to its levels and r²SCAN's", "program": "The DFT code and BoltzTraP2 26.3.1", "known_error": "In our only tests with gaps over 1 eV in r²SCAN, on three oxides and TiCoSb, whose gaps reach 2.2 eV, it fell short of all 14 measured coefficients, typically by a third."}, "notes": ["BoltzTraP2 interpolated the bands from 257 k-points that symmetry leaves distinct, and misses further points near the edges by about 1 meV.", "Each mass is that of one parabolic band with as many holes and the same conductivity or Seebeck coefficient.", "While one sign of carrier conducts, the coefficient depends on how the relaxation time changes with energy, and not on its length. The second set of values has scattering in proportion to the density of states, which in doped crystals missed measurements by more, nearly always falling short, and sometimes had the wrong sign.", "The highest power factor is sought among the dopings of 10¹⁷ to 10²¹ per cm³ that give the coefficient the carriers' own sign, and leave the Fermi level within 0.5 eV of the gap.", "Doping only moves the Fermi level in the static crystal's bands, which is crude at 10²¹ per cm³. Phonon drag and polarons are left out, and whether the crystal can be so doped or so heated isn't calculated.", "The remaining notes are on the crystal's structure and ground state.", "The gap in r²SCAN is typically 20 to 30% too narrow, by our tests."], "caution": "Some of these results are doubtful; see the notes after them.", "values": {"net_doping_per_cm3": [1e+18, 1e+19, 1e+20, 1e+21], "seebeck_coefficient_microvolt_per_K": {"300 K": [516, 324, 165, 41], "600 K": [634, 437, 247, 80], "900 K": [689, 491, 296, 120]}, "seebeck_coefficient_with_scattering_by_density_of_states_microvolt_per_K": {"300 K": [416, 226, 88, 28], "600 K": [549, 353, 178, 43], "900 K": [617, 420, 230, 64]}, "seebeck_coefficient_by_axis_microvolt_per_K": {"a": {"300 K": [518, 325, 167, 41], "600 K": [636, 438, 248, 77], "900 K": [688, 490, 294, 115]}, "c": {"300 K": [480, 286, 114, 39], "600 K": [588, 392, 208, 198], "900 K": [726, 529, 347, 252]}}, "conductivity_over_relaxation_time_1e18_per_ohm_m_s": {"300 K": [0.036, 0.35, 3.3, 29], "600 K": [0.032, 0.32, 3.1, 27], "900 K": [0.029, 0.28, 2.8, 24]}, "conductivity_over_relaxation_time_by_axis_1e18_per_ohm_m_s": {"a": {"300 K": [0.052, 0.51, 4.7, 43], "600 K": [0.046, 0.46, 4.5, 39], "900 K": [0.041, 0.41, 4.1, 35]}, "c": {"300 K": [0.0052, 0.05, 0.38, 0.98], "600 K": [0.0031, 0.03, 0.26, 1.7], "900 K": [0.0026, 0.026, 0.25, 2.7]}}, "fermi_level_below_the_valence_band_top_eV": {"300 K": [-0.08, -0.02, 0.06, 0.23], "600 K": [-0.24, -0.12, 0.01, 0.22], "900 K": [-0.42, -0.24, -0.05, 0.2]}, "conductivity_mass_in_electron_masses": {"300 K": [0.78, 0.79, 0.86, 0.97], "600 K": [0.89, 0.89, 0.91, 1.1], "900 K": [0.99, 0.99, 1.0, 1.2]}, "seebeck_mass_in_electron_masses": {"300 K": [1.2, 1.2, 1.5, 1.4], "600 K": [1.5, 1.5, 1.5, 1.4], "900 K": [1.5, 1.5, 1.5, 1.5]}, "highest_power_factor_over_relaxation_time_1e10_W_per_m_K2_s": {"300 K": 10, "600 K": 24, "900 K": 37}, "doping_at_that_power_factor_per_cm3": {"300 K": 3e+20, "600 K": 3e+20, "900 K": 5e+20}, "seebeck_coefficient_at_that_power_factor_microvolt_per_K": {"300 K": 112, "600 K": 154, "900 K": 162}, "gap_of_these_bands_eV": 2.76}, "structure": {"cell": {"a": 3.85, "c": 22.754}, "sites": [["Rb", "3a", 0, 0, 0], ["Sc", "3b", 0, 0, 0.5], ["S", "6c", 0, 0, 0.2278]], "relaxed_in": "r²SCAN", "starting_structure": "a measured one from the Crystallography Open Database"}, "ground_state": {"method": "r²SCAN", "program": "dft", "energy_above_hull_meV_per_atom": 0, "magnetic_order": "none"}, "notes_on_the_results": {"notes": ["The bands are r²SCAN's, corrected by a fit to HSE06's own levels at 58 k-points. Near the edges the fit misses a point that is left out of it by about 1 meV, on average.", "The bands have a gap of 2.76 eV, against a gap of 2.10 eV in r²SCAN with spin–orbit coupling.", "Within 0.3 eV of their top, the valence bands have maxima at Γ (one valley) and at Γ (one valley, 0.07 eV lower).", "The values without an axis are for grains of all orientations side by side. It can conduct under 5% as well along c as it does at best, so the coefficient there is of little use."]}, "run_times": {"this_property": ["r²SCAN+SOC single point with band energies, 3 runs (4 atoms, 100 k-points): from 6 s (bands at 9 k-points) to 12 s (bands at 50 k-points) on 4 vCPUs, summing to 25 s.", "r²SCAN+SOC single point with band energies, 2 runs (4 atoms, 100 k-points): 6 s (bands at 141 k-points) and 6 s (bands at 97 k-points) on 16 vCPUs.", "Gaussian-process model of a hybrid's correction to the bands, 3 runs: 1 s each on 4 vCPUs (AMD EPYC), summing to 3 s.", "HSE06+SOC single point with band energies, 2 runs (4 atoms, 50 k-points, light settings): 24 s (bands at 20 k-points) and 28 s (bands at 28 k-points) on 16 vCPUs (AMD EPYC).", "BoltzTraP2, band interpolation and Boltzmann transport (4 atoms, 6 bands, 257 irreducible k-points): 5 s on 4 vCPUs (AMD EPYC).", "BoltzTraP2, band interpolation and search for valleys (4 atoms, 6 bands, 257 irreducible k-points): 3 s on 4 vCPUs (AMD EPYC).", "Together these used 19 vCPU-minutes."]}}